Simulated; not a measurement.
{"formula": "Na2Ni2NpS4", "space_group": "C2/m", "property": "magnetic ground state among collinear orders", "method": {"name": "r²SCAN", "program": "dft", "known_error": "On compounds of Ce, Yb and the actinides in our tests, it told rightly whether a magnet has a net moment or is an antiferromagnet in 29 of 41, and gave moments to 30 of 43 that have no magnetic order."}, "notes": ["The moments are spins alone, and a site's is that within a sphere whose radius is about 0.4 of its atom's shortest bond.", "A label such as S1 counts that element's sites, in the structure's order.", "The values with spin–orbit coupling rest on a further run, with no atom moved and the spins started along c. All the others leave it out. A small change in an actinide's spin doesn't show that the coupling matters little.", "A partly filled 5f shell has several states in r²SCAN, and a calculation can end in one that is up to 0.1 eV per atom above the lowest, with another gap and another ranking of the magnetic orders.", "The moments on neptunium are the spins alone, without the orbital moment, which opposes the spin and is usually as large or larger. The real moments on neptunium, and their order, may be quite different, or they may vanish.", "r²SCAN puts the filled 5f levels of neptunium too high and the empty ones too low, so the real gap may be much wider than r²SCAN's."], "caution": "Some of these results are doubtful; see the notes after them.", "values": {"magnetic_order": "antiferromagnetic", "kind_of_order_is_decided_in_this_method": true, "net_moment_μB_per_formula_unit": 0.0, "site_moments_μB": {"Ni": [0.85, -0.85], "Np": [3.02, -3.02], "S1": [0.05, -0.05]}, "with_spin_orbit": {"sizes_of_spin_moments_μB": {"Ni": 0.84, "Np": 2.83}}, "without_it_on_the_same_k_points": {"sizes_of_spin_moments_μB": {"Ni": 0.85, "Np": 3.02}}, "list_of_orders": [{"order": "Ni opposed to Np (spins opposed in none of the Ni–Ni pairs at 2.57 Å, all of the Ni–Np pairs at 3.23 Å, all at 6.81 Å, none of the Np–Np pairs at 7.18 Å and none at 7.21 Å)", "energy_meV_per_magnetic_atom": 0}, {"order": "spins opposed in none of the Ni–Ni pairs at 2.57 Å, all of the Ni–Np pairs at 3.23 Å, none at 6.81 Å, all of the Np–Np pairs at 7.18 Å and none at 7.21 Å", "energy_meV_per_magnetic_atom": 0.6}, {"order": "the ground state's order (spins opposed in half of the Ni–Ni pairs at 2.57 Å, half of the Ni–Np pairs at 3.23 Å, 1/3 at 6.81 Å, all of the Np–Np pairs at 7.18 Å and half at 7.21 Å)", "energy_meV_per_magnetic_atom": 7.6}, {"order": "Ni opposed to Np (spins opposed in none of the Ni–Ni pairs at 2.57 Å, all of the Ni–Np pairs at 3.23 Å, all at 6.81 Å, none of the Np–Np pairs at 7.18 Å and none at 7.21 Å) with another filling of the orbitals", "energy_meV_per_magnetic_atom": 9.6}]}, "structure": {"cell": {"a": 13.973, "b": 3.784, "c": 7.221, "beta": 113.16}, "sites": [["Na", "4i", 0.1306, 0, 0.5644], ["Ni", "4i", 0.3105, 0, 0.0045], ["Np", "2a", 0, 0, 0], ["S", "4i", 0.209, 0, 0.1938], ["S", "4i", 0.4794, 0, 0.2493]], "relaxed_in": "r²SCAN", "starting_structure": "a calculated one from the Alexandria database"}, "ground_state": {"method": "r²SCAN", "program": "dft", "energy_above_hull_meV_per_atom": 69}, "notes_on_the_results": {"notes": ["By their coarse meshes of k-points, the list's energies can be several meV off.", "Spins are opposed in half of the Ni–Ni pairs at 2.52 Å and in half of the Ni–Np pairs at 3.27 Å. The spins form alternating (1 1 −1) layers, 1.0 to 1.3 Å apart.", "This is the lowest state found from 13 collinear starts. The list's distances and energies, per Ni or Np atom, are from rougher runs with fewer k-points, on the structure to which parallel spins first relaxed. With the two compared states relaxed and with the full k-points, this state lies 10.5 meV per Ni or Np atom below the state that parallel spins led to. The order that is lowest in the list ends 10.5 meV per Ni or Np atom above this one. Some spins of a parallel start turned over by themselves, so there is no relaxed parallel state to compare with. The list leaves out further states, from +8.1 up. In the list, the states at 0, +0.6 and +9.6 are metals.", "In its magnetic order, a distortion strains the crystal by up to 1.1% and shifts atoms by up to 0.09 Å, which is averaged out in the structure that is given. Before that averaging, Ni has 4 S (1 at 2.29, 2 at 2.33 and 1 at 2.35 Å)."]}}